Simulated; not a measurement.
{"formula": "ZnAlSbTe", "space_group": "R3m", "property": "shifts of the vibrations at Γ with pressure", "method": {"name": "harmonic modes at Γ, from force constants by displacements in r²SCAN+rVV10, in cells with 2% less and more volume, with the shape and atoms relaxed", "program": "The DFT code, with our own scripts for the modes and their slopes", "known_error": "In our tests on 14 insulators without moments, half of 62 measured slopes, all under 10 cm⁻¹ per GPa, were met within 0.4, and nine in ten within 1.1."}, "notes": ["A Grüneisen parameter is −d ln ν/d ln V, and a slope is that times the frequency over the bulk modulus, both at zero pressure and 0 K.", "Under 50 cm⁻¹ neither a Grüneisen parameter nor a slope counts as a value, since a small error in the forces can change them much.", "In our tests, two codes' Grüneisen parameters differed by up to 0.15 for lines above 170 cm⁻¹, and mostly by up to 0.4 for those from 90 to 150, and none under 90 was compared. For a line near 90 cm⁻¹ that pressure softens fast, they were −5.9 and −4.4.", "Polar modes are taken at their transverse frequencies.", "The values leave out spin–orbit coupling.", "The remaining notes are on the crystal's structure and ground state.", "The gap in r²SCAN+rVV10 is typically 20 to 30% too narrow, by our tests.", "With spin–orbit coupling a gap in r²SCAN+rVV10 is usually too narrow, so it needn't be nearer the real one than the gap without."], "values": {"highest_mode_slope_cm-1_per_GPa": 7.1, "highest_mode_gruneisen_parameter": 1.18, "least_gruneisen_parameter_of_modes_from_50_cm-1": 0.9, "modes": [{"frequency_cm-1": 46, "symmetry": "E", "allowed_in": "Raman and infrared", "gruneisen_parameter": null, "slope_cm-1_per_GPa": null, "kinetic_energy_and_motion": "Sb 46%, Te 26%, Zn 18%"}, {"frequency_cm-1": 143, "symmetry": "A1", "allowed_in": "Raman and infrared", "gruneisen_parameter": 0.9, "slope_cm-1_per_GPa": 2.4, "kinetic_energy_and_motion": "Te 57%, Sb 31%"}, {"frequency_cm-1": 165, "symmetry": "E", "allowed_in": "Raman and infrared", "gruneisen_parameter": 2.1, "slope_cm-1_per_GPa": 6.4, "kinetic_energy_and_motion": "Zn 63%, Te 37%"}, {"frequency_cm-1": 197, "symmetry": "A1", "allowed_in": "Raman and infrared", "gruneisen_parameter": 1.42, "slope_cm-1_per_GPa": 5.2, "kinetic_energy_and_motion": "Zn 69%, Sb 31%; stretches Zn–Sb"}, {"frequency_cm-1": 312, "symmetry": "A1", "allowed_in": "Raman and infrared", "gruneisen_parameter": 1.15, "slope_cm-1_per_GPa": 6.6, "kinetic_energy_and_motion": "Al 91%"}, {"frequency_cm-1": 324, "symmetry": "E", "allowed_in": "Raman and infrared", "gruneisen_parameter": 1.18, "slope_cm-1_per_GPa": 7.1, "kinetic_energy_and_motion": "Al 82%, Sb 18%; stretches Al–Sb"}], "bulk_modulus_GPa": 54, "percent_change_of_axes_for_1_percent_of_volume": {"a": 0.34, "c": 0.32}}, "structure": {"cell": {"a": 4.33, "c": 21.197}, "sites": [["Zn", "3a", 0, 0, 0], ["Al", "3a", 0, 0, 0.4969], ["Sb", "3a", 0, 0, 0.1229], ["Te", "3a", 0, 0, 0.6225]], "relaxed_in": "r²SCAN+rVV10", "starting_structure": "a calculated one from the Alexandria database"}, "ground_state": {"method": "r²SCAN+rVV10", "program": "dft", "energy_above_hull_meV_per_atom": 9, "magnetic_order": "none"}, "notes_on_the_results": {"notes": ["A separate calculation of its harmonic spectrum, by frozen waves, found no imaginary mode at its own wavevectors."]}, "run_times": {"this_property": ["r²SCAN+rVV10 relaxation in a fixed cell, 5 runs (4 atoms, 392 k-points): from 7 s (1 step) to 15 s (4 steps) on 4 vCPUs (AMD EPYC), summing to 52 s.", "r²SCAN+rVV10 finite-difference Γ-point phonons with their ground state, 3 runs (4 atoms, 196 k-points): 13 to 17 s each on 16 vCPUs (AMD EPYC), summing to 44 s.", "Together these used 15 vCPU-minutes."]}}